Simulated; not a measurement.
{"formula": "Fe14O15", "space_group": "P-1", "property": "lattice thermal conductivity", "of": {"temperature_K": 600}, "method": {"name": "the phonons' Boltzmann equation with three-phonon, four-phonon and isotope scattering but none by spins, and wave-like tunnelling between branches, on forces from r²SCAN+U", "program": "The DFT code, phono3py 4.13 and FourPhonon 1.3, with our own scripts for the force constants", "known_error": "In our test of r²SCAN near 300 K on 7 crystals with such strongly damped phonons, it was typically a factor of 1.4 from the measured value, and mostly too low. None of those was a metal or a magnet, or held hydrogen."}, "notes": ["The conductivity is a mean over directions, for the perfect lattice as it is at 0 K, whether or not that survives to this temperature.", "The force constants were fitted to the forces in 70 randomly displaced supercells, with Born charges found by perturbation theory with PBEsol+U, on the crystal as relaxed in that, with a U of 3.5 eV on Fe.", "The forces are those of the antiferromagnetic state that was calculated, at 0 K. Heat that the spins carry is left out, and so is their scattering of phonons. That scattering would lower the lattice's part, above all where the spins are disordered. In our test at 300 K, MnF₂, MnO and MnTe, and NiO and Fe₂O₃ with a U, came out at 0.7 to 1.4 times their measured conductivities, but Cr₂O₃ at 3.4 times.", "The strongest bonds set the cubic forces' share, which says little of a loosely held atom.", "The carriers' medians are weighted by the heat that each mode carries, and that of the free path needn't be the product of the other two. These medians follow whichever modes still carry the heat, so more scattering can raise them.", "Branches are counted from the lowest at each wavevector.", "The phonons' mesh has 245 wavevectors, and a listed mode's share of the heat is that of all its equivalent wavevectors together. The modes nearest Γ also stand for the longer waves that the mesh misses, so their shares, and those of the lowest frequencies, depend on the mesh.", "Tunnelling between branches is in the conductivity, and is left out of the shares of the heat and of the medians.", "This cell is nearly made up of copies of a smaller one, whose branches it folds together, so tunnelling's share isn't settled. In our test, on structures that a learned potential relaxed and with its forces, practically pure MgO, Si and AlN in cells of 16 to 64 atoms got 11 to 25% less conductivity than in their own cells, and up to 22% of it counted as tunnelling, against under 1%.", "An element's sites are numbered in the order in which the structure lists them.", "The heat capacity and the diffusivity too are the vibrations' alone.", "Wavevectors q are in the reciprocal axes of the conventional cell.", "The remaining notes are on the crystal's structure and ground state.", "In our tests on oxides, the gap in r²SCAN with a U missed measured ones by 0.5 eV on average, and was about as often too wide as too narrow.", "r²SCAN+U can choose the wrong magnetic order, or give one to a crystal that really has none.", "With a U, an order of the d orbitals can distort a crystal far more than it really does."], "caution": "Some of these results are doubtful; see the notes after them.", "structure": {"cell": {"a": 6.807, "b": 6.823, "c": 8.019, "alpha": 114.44, "beta": 114.88, "gamma": 90.29}, "sites": [["Fe", "2i", 0.0416, 0.431, 0.6764], ["Fe", "2i", 0.1194, 0.304, 0.0007], ["Fe", "2i", 0.1605, 0.1682, 0.3208], ["Fe", "2i", 0.2441, 0.0412, 0.6729], ["Fe", "2i", 0.3023, 0.8813, 0.9974], ["Fe", "2i", 0.3706, 0.7602, 0.3264], ["Fe", "2i", 0.4302, 0.6312, 0.6736], ["O", "1a", 0, 0, 0], ["O", "2i", 0.0914, 0.8851, 0.3464], ["O", "2i", 0.112, 0.7311, 0.6503], ["O", "2i", 0.1723, 0.6104, 0.9893], ["O", "2i", 0.263, 0.4572, 0.333], ["O", "2i", 0.3322, 0.3256, 0.6382], ["O", "2i", 0.3756, 0.1692, 0.9831], ["O", "2i", 0.4564, 0.0817, 0.3306]], "relaxed_in": "r²SCAN+U (U = 2.5 eV on Fe)", "starting_structure": "a calculated one from the Materials Project"}, "values": {"conductivity_W_per_m_K": 3.1, "conductivity_by_axis_W_per_m_K": {"a": 3.0, "b": 3.1, "c": 3.1}, "principal_conductivities_W_per_m_K": [2.9, 3.1, 3.2], "isotopically_pure_conductivity_W_per_m_K": 3.1, "conductivity_in_100_nm_grains_W_per_m_K": 2.6, "conductivity_by_axis_within_one_100_nm_grain_W_per_m_K": {"a": 2.6, "b": 2.7, "c": 2.6}, "frequency_below_which_heat_is_carried_in_100_nm_grains_cm-1": {"50%": 73, "90%": 200}, "percent_of_heat_by_the_lowest_three_branches_in_100_nm_grains": 76, "lattice_thermal_diffusivity_mm2_per_s": 0.81, "isochoric_heat_capacity_MJ_per_m3_K": 3.81, "heat_carriers": {"median_free_path_nm": 18, "median_speed_km_per_s": 3.2, "median_lifetime_ps": 4.4, "percent_of_heat_capacity_that_carries_half_the_heat": 0.49}, "frequency_below_which_heat_is_carried_cm-1": {"50%": 67, "90%": 181}, "percent_of_heat_by_frequency_cm-1": {"0 to 50": 22, "50 to 75": 37, "75 to 100": 16, "100 to 125": 10, "125 to 150": 3, "150 to 175": 2, "175 to 200": 3, "200 to 225": 2, "225 to 250": 2, "over 250": 4}, "percent_of_heat_by_branch": {"1": 36, "2": 17, "3": 27, "4": 2, "5": 2, "6": 1, "7 to 87": 15}, "modes_that_carry_the_most_heat": [{"branch": 3, "at": "q = (1/7, 0, −1/5)", "equivalent_wavevectors": 2, "frequency_cm-1": 65, "speed_km_per_s": 6.5, "lifetime_ps": 7.4, "percent_of_heat": 3.2}, {"branch": 3, "at": "q = (0, 1/7, 0)", "equivalent_wavevectors": 2, "frequency_cm-1": 54, "speed_km_per_s": 6.8, "lifetime_ps": 7.3, "percent_of_heat": 3.0}, {"branch": 1, "at": "q = (0, 0, 1/5)", "equivalent_wavevectors": 2, "frequency_cm-1": 33, "speed_km_per_s": 3.2, "lifetime_ps": 30, "percent_of_heat": 2.8}, {"branch": 3, "at": "q = (0, 1/7, −1/5)", "equivalent_wavevectors": 2, "frequency_cm-1": 64, "speed_km_per_s": 6.4, "lifetime_ps": 6.5, "percent_of_heat": 2.7}, {"branch": 1, "at": "q = (1/7, −1/7, 0)", "equivalent_wavevectors": 2, "frequency_cm-1": 33, "speed_km_per_s": 3.3, "lifetime_ps": 28, "percent_of_heat": 2.7}, {"branch": 3, "at": "q = (1/7, 0, 0)", "equivalent_wavevectors": 2, "frequency_cm-1": 52, "speed_km_per_s": 6.5, "lifetime_ps": 6.8, "percent_of_heat": 2.5}, {"branch": 2, "at": "q = (0, 0, 1/5)", "equivalent_wavevectors": 2, "frequency_cm-1": 33, "speed_km_per_s": 3.2, "lifetime_ps": 25, "percent_of_heat": 2.4}, {"branch": 3, "at": "q = (1/7, 1/7, −1/5)", "equivalent_wavevectors": 2, "frequency_cm-1": 69, "speed_km_per_s": 6.4, "lifetime_ps": 4.4, "percent_of_heat": 1.7}], "heat_capacity_weighted_anharmonic_linewidth_percent_of_frequency": 7.4, "cubic_forces_at_classical_thermal_displacements_percent_of_harmonic": 27, "four_phonon_percent_of_heat_carrying_phonons_scattering": 9, "tunnelling_percent_of_conductivity": null}, "ground_state": {"method": "r²SCAN+U", "program": "dft", "energy_above_hull_meV_per_atom": 29, "magnetic_order": "antiferromagnetic"}, "notes_on_the_results": {"notes": ["Those differ slightly, which adds to the error of any difference between the runs, and can by itself fail a check.", "The direction of the lowest principal value lies 15° from the normal to b and c.", "The conductivity would be 7% higher without four-phonon scattering, and unchanged in the relaxation-time approximation.", "Our own correction for the longest sound waves, which phono3py's mesh samples poorly, gives 12% of the conductivity.", "The grains' walls are taken to scatter every phonon. The conductivity in grains includes 0.98 W/(m K) of tunnelling, which was calculated again with the walls' scattering added to the modes' widths. The values by axis within one grain include tunnelling.", "Tunnelling isn't calculated again for the mean values without four-phonon scattering and with one isotope of each element, but is held at 0.97 W/(m K).", "By the fitted force constants, the lowest optical mode at Γ is 121 cm⁻¹, with 86% of its kinetic energy on Fe (35% on Fe5 and 13% on Fe1) and 14% on O; and the lowest mode of the waves that double the cell, at q = (0, 0, 1/2), is 71 cm⁻¹, with 80% of its kinetic energy on Fe (19% on Fe4 and 19% on Fe7) and 20% on O. A mode can be low because its atoms are heavy, so these shares needn't show which atom is held most loosely.", "At 600 K its phonons are strongly damped. Heat then also shifts their frequencies, which is left out, and can change the value by a third or more.", "A separate calculation of its harmonic spectrum, by frozen waves, found no imaginary mode at its own wavevectors.", "The remaining notes are on the crystal's structure and ground state.", "The crystal's relaxation began in space group I4/m with 29 atoms in the primitive cell, and didn't keep that symmetry.", "The lowest calculated mixture of competing phases rests on the fitted energy of Fe, with which that metal's compounds are usually off by 0.1 eV for each of its atoms, and seldom by over 0.3. Alloys and other metal-rich compounds of Fe are left out in r²SCAN+U, and one of them might lower the mixture."]}, "run_times": {"this_property": ["Drawing of randomly displaced supercells: 14 s on 4 vCPUs (AMD EPYC).", "r²SCAN+U single point, 50 runs (spin-polarised): from 3.4 min (232 atoms, 2 k-points) to 31 min (290 atoms, 4 k-points) on 16 vCPUs, summing to 9.8 h.", "r²SCAN+U single point, 22 runs (spin-polarised): from 10 s (174 atoms, 4 k-points) to 44 s (232 atoms, 6 k-points) on one H100 GPU, summing to 8.1 min.", "r²SCAN+U single point (290 atoms, 2×2×2 k-mesh, spin-polarised): 31 min on 32 vCPUs (Intel Xeon).", "r²SCAN+U single point (290 atoms, 6 k-points, spin-polarised): 6.9 min on one H100 GPU.", "PBEsol+U single point (58 atoms, 18 k-points, spin-polarised): 4 s on one H100 GPU.", "PBEsol+U single point (58 atoms, 18 k-points, spin-polarised): 49 s on 4 vCPUs (Intel Xeon 6975P-C).", "PBEsol+U single point (58 atoms, 80 k-points, spin-polarised): 1.7 min on 16 vCPUs (AMD EPYC).", "PBEsol+U search for the lowest filling of the orbitals (58 atoms, 6 k-points, spin-polarised, light settings): 17 s on one H100 GPU.", "PBEsol+U relaxation (58 atoms, 18 k-points, spin-polarised, 7 steps): 35 s on 16 vCPUs (AMD EPYC).", "PBEsol+U single point with band energies (58 atoms, 80 k-points, bands at 95 k-points, spin-polarised): 2.3 min on 16 vCPUs (AMD EPYC).", "PBEsol+U single point with band energies (58 atoms, 80 k-points, bands at 23 k-points, spin-polarised): 6 s on one H100 GPU.", "PBEsol+U DFPT permittivity and Born charges with their ground state (58 atoms, 60 k-points, 96-point k-mesh for the field's response in a reduced basis, spin-polarised): 37 min on one H100 GPU.", "phono3py and FourPhonon, phonon Boltzmann transport with three-phonon scattering and randomly sampled four-phonon processes, after a fit of force constants to given forces (29 atoms, 245 three-phonon q-points): 24 min on 32 vCPUs (AMD EPYC).", "Together these used 187 vCPU-hours and 53 min of an H100."]}}